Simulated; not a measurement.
{"formula": "Sr2YAlTe5", "space_group": "Cmc2_1", "property": "point defect", "of": {"defect": "Sr vacancy", "site": ["Sr", "4a", 0, 0.1196, 0]}, "method": {"name": "r²SCAN+rVV10 supercell at one k-point, searched from several starting structures in PBEsol, corrected for its size, and set against HSE06's band edges", "program": "VASP 6.6.1, with our DFT code for the band edges and the permittivity, and pydefect 0.10.1 for the correction", "known_error": "This sort of defect wasn't checked systematically, but donors' levels deeper than 0.1 eV were 0.4 eV from measured ones on average, and anion vacancies' 0.6 eV, and localised holes were up to 0.8 eV too deep; formation energies were 0.5 eV off for Schottky and Frenkel pairs, nearly all in halides, and a like calculation of neutral oxygen vacancies was 0.8 eV off."}, "notes": ["Charges from +2 to −2 were calculated, in a supercell of 54 atoms whose images lie 11.9 Å apart. There, at one mean-value k-point, away from Γ, VASP relaxed 36 defect structures with PBEsol, and then, with r²SCAN+rVV10, the best at each charge that the defect held. A relaxation stops, often at its first step in the second functional, once it is predicted to gain under 4 meV more in the first or 8 meV in the second, and that gain is counted. One that runs out of steps may have up to 50 meV left. The size correction (after Kumagai and Oba) uses a static permittivity of 13.4 to 14.5 by axis. Of two sites it is on the one that is lowest at a charge of −2, by 0.02 eV in PBEsol. Its other charges were started only there, and on another site its levels may differ.", "The remaining notes are on the crystal's structure and ground state.", "The gap in r²SCAN+rVV10 is typically 20 to 30% too narrow, by our tests.", "With spin–orbit coupling a gap in r²SCAN+rVV10 is usually too narrow, so it needn't be nearer the real one than the gap without."], "caution": "Some of these results are doubtful; see the notes after them.", "structure": {"cell": {"a": 4.361, "b": 19.802, "c": 13.788}, "sites": [["Sr", "4a", 0, 0.1196, 0], ["Sr", "4a", 0, 0.1237, 0.3566], ["Y", "4a", 0, 0.2044, 0.6563], ["Al", "4a", 0, 0.4393, 0.255], ["Te", "4a", 0, 0.0429, 0.6451], ["Te", "4a", 0, 0.2945, 0.0046], ["Te", "4a", 0, 0.3124, 0.3172], ["Te", "4a", 0, 0.3554, 0.6767], ["Te", "4a", 0, 0.5014, 0.4177]], "relaxed_in": "r²SCAN+rVV10", "starting_structure": "a calculated one from the Alexandria database"}, "values": {"host_band_gap_eV": 1.76, "stable_charges": [2, 0, -1, -2], "further_charges_may_be_stable": true, "transition_levels": [{"charges": "+2/0", "above_valence_band_eV": 0.18, "below_conduction_band_eV": 1.59}, {"charges": "0/-1", "above_valence_band_eV": null, "below_conduction_band_eV": null}, {"charges": "-1/-2", "above_valence_band_eV": 0.62, "below_conduction_band_eV": 1.14, "kind": "hole localised at the defect"}], "formation_energy_with_fermi_level_at_valence_band_top_eV": {"+2": 1.57, "0": 1.92, "-1": 2.16, "-2": 2.79}, "formation_energy_with_fermi_level_in_mid_gap_eV": 1.02, "growth_for_these_energies": {"favours_the_defect": "most", "chemical_potentials_from_elements_at_0_K_eV": {"Sr": -4.01}, "in_equilibrium_with": ["the phases into which the crystal would decompose, in its place", "solid SrTe from the Materials Project", "solid SrY₂Te₄ (structure by analogy)", "solid YTe₃ from the Materials Project"]}, "opposite_growth": {"chemical_potentials_from_elements_at_0_K_eV": {"Sr": -3.11}, "in_equilibrium_with": ["the phases into which the crystal would decompose, in its place", "elemental Al", "solid SrTe from the Materials Project", "solid SrAl₂Te₄ (structure by analogy)"], "adds_to_formation_energy_eV": 0.9}, "unpaired_electrons": {"+2": 0, "0": 0, "-1": 1, "-2": 0}, "capture_of_a_carrier": {"charge_before": -1, "captures": "electron", "zero_phonon_line_eV": 1.14, "relaxation_energy_eV": 0.36, "mean_phonon_energy_meV": 16, "huang_rhys_factor": 23.2, "classical_barrier_to_nonradiative_capture_eV": 0.42, "emission_peak_if_radiative_eV": 0.78, "emission_width_at_300_K_eV": 0.33}}, "ground_state": {"method": "r²SCAN+rVV10", "program": "our DFT code", "energy_above_hull_meV_per_atom": 9, "magnetic_order": "none"}, "notes_on_the_results": {"notes": ["Aligned by the mean electrostatic potential, HSE06's valence-band top lies 0.25 eV below r²SCAN+rVV10's, and its conduction-band bottom 0.10 eV above r²SCAN+rVV10's, whose gap is 1.41 eV with the supercell's settings. These values leave out spin–orbit coupling, which narrows the ground state's gap by 0.24 eV. Unless it is said below, a deep level stays put while those edges move, so its depth changes by that edge's shift.", "The level (+2/0) takes more than one electron at once, and there the charge +1 lies at most 0.18 eV higher (which is what a free hole adds to the charge of 0), so the size of any negative U isn't known. The level (0/−1) isn't settled, since if the localised hole comes out too deep, it comes out too near the valence band. The crossing (0/−2) doesn't depend on that, and lies 0.43 eV above the valence-band top. At the level (−1/−2) the hole is localised on a pair of Te that were 4.31 Å apart. Its energy is taken from the orbital that it empties, in the distorted cell with that orbital filled, since r²SCAN would spread it out, and moves with the valence-band top from r²SCAN to HSE06.", "At a charge of −2, its 8 nearest Te (at first 3.31 to 3.79 Å away) move about 0.05 Å outwards. At a charge of 0, its 8 nearest Te (at first 3.31 to 3.79 Å away) move by up to 0.2 Å outwards and 0.5 Å inwards, and two Te have formed a bond of 2.84 Å. At a charge of +2, one Te atom nearby moves 2.7 Å, into the empty site, and then has 3 Te at 2.82 to 3.37 Å. At a charge of −1 the defect has the localised hole. It is shared by two Te, which close from 4.31 to 4.05 Å and hold 37% and 33% of its orbital.", "These energies put the crystal 9 meV per atom above its competing phases of other formulas, which is within the functional's error, so it is taken as level with them, which narrows the chemical potentials' range or fixes them.", "At a charge of −1 the defect can capture an electron from the conduction-band bottom, which frees 1.14 eV. The atoms then move, by 3.8 amu^½ Å in mass-weighted distance, and give 0.36 eV to phonons, so the emission peaks at 0.78 eV. Of that relaxation, 0.11 eV is the correction for the cell's size, mostly for the ions' polarisation beyond it. The motion and its forces are only those within the cell. By the forces that set off that motion, the phonons' mean energy is 16 meV, and so the Huang–Rhys factor is 23. That makes the band 0.18 eV wide at half its height in the cold, and 0.33 eV at 300 K. The two states' parabolas cross 0.42 eV up, which is the classical barrier to capture without light. Any error in HSE06's gap passes into these energies. Stiff modes rule the phonons' mean energy, so the Huang–Rhys factor is a lower bound. In our tests in GaN, this method's emission peaks were 0.15 to 0.9 eV too low.", "At a charge of 0 or above, the vacancy's holes can bond the anions around it in many ways. So further starting structures brought those anions together, or moved one towards the empty site. The most promising new structures, if any, were also relaxed in r²SCAN+rVV10, and count where it finds them clearly lower. A still lower one isn't ruled out. That near the valence-band top, and at so high a charge, (+2/0) may not lie in the gap at all, given the error of the correction for the cell's size.", "These numbers aren't settled, and are only for information. Counted from the valence-band top, the runs put the level (0/−1) at 0.24 eV.", "With the Fermi level less than 0.37 eV below the conduction-band bottom its energy is below zero, so it would form until it had pushed the Fermi level back.", "The level (+2/0) lies inside r²SCAN's own valence band, and would leave the gap if it moved with that edge to HSE06's. The charge −1 is stable by only 0.19 eV, which is within this method's error, so it may not be stable at all. At a charge of +2 it has in effect become Te on Sr's site beside a vacancy of Te. No barrier to that change was calculated, so a plain vacancy may persist, with other levels. Only the nearest neighbours are listed, so longer bonds may be left out."]}, "run_times": {"this_property": ["Our DFT code, r²SCAN single point, 2 runs (18 atoms): 27 s (20 k-points) and 69 s (80 k-points) on 4 vCPUs (AMD EPYC).", "Our DFT code, r²SCAN single point with band energies (18 atoms, 20 k-points, bands at 54 k-points): 29 s on 16 vCPUs (AMD EPYC).", "Our DFT code, r²SCAN single point with band energies, 3 runs (18 atoms): from 31 s (20 k-points, bands at 10 k-points) to 64 s (60 k-points, bands at 4 k-points) on 4 vCPUs, summing to 2.1 min.", "Our DFT code, HSE06 single point (18 atoms, 24 k-points): 4.6 min on 32 vCPUs (Intel Xeon).", "Our DFT code, r²SCAN DFPT Γ-point phonons, permittivity and Born charges with their ground state (18 atoms, 24 k-points, 162-point k-mesh for the density and further k-points of its own for the field's response): 4.7 min on 16 vCPUs (Intel Xeon).", "pydefect, finite-size charge corrections, 31 runs: 2 to 3 s each on 4 vCPUs, summing to 74 s.", "Its runs, timed or not, include those on the perfect crystal, and any on an element, but not those behind its hull of competing phases."]}}